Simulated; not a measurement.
{"formula": "Sr2Ru3O10", "space_group": "P-1", "property": "Bader charges", "method": {"name": "r²SCAN, with Bader's analysis of the density", "program": "our DFT code", "known_error": "In our tests on over 100 crystals, our DFT code's and VASP's mean charges of an element differed by 0.01 e in the median, and by about 0.3 e at most, in perchlorates, where our DFT code's match a calculation with all the electrons."}, "notes": ["Sites are numbered by element in the order of the structure's list, and are given only where an element's atoms differ by 0.05 e or more.", "A Bader charge is not an oxidation state: in a salt it's usually smaller, and in an alloy it also counts how the atoms share the space.", "Our own script averages the atoms' charges, and gives any maximum of the density on a bond between two like atoms of a non-metal or metalloid to those atoms.", "The remaining notes are on the crystal's structure and ground state.", "r²SCAN can choose the wrong magnetic order, or give one to a crystal that really has none."], "caution": "The crystal's structure or ground state is in some doubt; see the notes after the results.", "values": {"mean_charges_e": {"Sr": 1.69, "Ru": 2.16, "O": -0.99}, "charges_of_unlike_sites_e": {"Ru1": 2.22, "Ru2": 2.13, "O1": -0.98, "O2": -0.92, "O3": -1.04, "O4": -1.04, "O5": -0.95}, "mean_basin_volumes_Å3": {"Sr": 17.6, "Ru": 9.8, "O": 13.5}}, "structure": {"cell": {"a": 5.873, "b": 6.193, "c": 6.404, "alpha": 75.56, "beta": 89.77, "gamma": 62.87}, "sites": [["Sr", "2i", 0.3208, 0.3408, 0.8522], ["Ru", "1a", 0, 0, 0], ["Ru", "2i", 0.2526, 0.9964, 0.5002], ["O", "2i", 0.1112, 0.7607, 0.5566], ["O", "2i", 0.1434, 0.6638, 0.0792], ["O", "2i", 0.259, 0.9994, 0.1972], ["O", "2i", 0.2714, 0.974, 0.8086], ["O", "2i", 0.3807, 0.2419, 0.4621]], "relaxed_in": "r²SCAN", "starting_structure": "a calculated one from the Materials Project"}, "ground_state": {"method": "r²SCAN", "program": "our DFT code", "energy_above_hull_meV_per_atom": 80, "magnetic_order": "antiferromagnetic"}, "notes_on_the_results": {"notes": ["The remaining notes are on the crystal's structure and ground state.", "The crystal's relaxation began in space group C2/m with 15 atoms in the primitive cell, and didn't keep that symmetry.", "Without a U, the gap in r²SCAN of a compound with moments on an open d shell can be several times too narrow.", "The ground state leaves out spin–orbit coupling, which is strong on Ru, and can change or remove the moments, and with them the order and any gap."]}, "run_times": {"this_property": ["Our DFT code, r²SCAN single point with Bader charges (30 atoms, 100 k-points, spin-polarised): 41 s on 16 vCPUs (AMD EPYC)."]}}